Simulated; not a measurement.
{"formula": "MnBr2", "space_group": "P-3m1", "property": "magnetic ordering temperature, exchange couplings and magnons", "method": {"name": "r²SCAN+U+rVV10 (U = 1.7 eV on Mn) fit to collinear orders' energies, with a classical Monte Carlo", "program": "The DFT code and UppASD 6.0.2", "known_error": "On oxides and fluorides with a U it was mostly too low, and came within a quarter of the measured ordering temperature for 7 of 9 in our first test but only 1 of 11 in a second, where it gave 0.1 to 2 times the measured one, and it was far too high for a ferromagnetic iodide."}, "notes": ["These values belong to the calculated collinear order, which may well not be the real one, and another order would have others.", "The couplings are from the energies of collinear orders, with the relaxed crystal held. 16 runs were made, in cells of up to 12 atoms. The k-meshes have 30 to 72 points.", "The Curie–Weiss temperature is much rougher than an ordering temperature, and can have the wrong sign where couplings compete.", "A coupling's neighbours are the number of such pairs that an atom of its first site has, on average.", "With the same couplings, quantum spins S would have mean-field and Curie–Weiss temperatures (S + 1)/S times as large as these classical ones.", "With a U the couplings and magnons may still be too strong. Classical spins order too low, which can hide that in the temperature.", "The remaining notes are on the crystal's structure and ground state.", "In our tests on five chlorides and bromides, the gap in r²SCAN with a U was up to 1.5 eV too narrow.", "r²SCAN+U+rVV10 can choose the wrong magnetic order, or give one to a crystal that really has none."], "caution": "Some of these results are doubtful; see the notes after them.", "values": {"neel_temperature_K": null, "mean_field_temperature_K": 13, "curie_weiss_temperature_K": 5.5, "model_keeps_the_order": null, "magnon_bandwidth_meV": null, "mean_spins_with_what_they_induce_μB": {"Mn": 5.0}, "chief_couplings": [{"pair": "Mn–Mn", "distance_Å": 3.86, "neighbours": 6, "spins": "parallel", "J_meV": 0.61}, {"pair": "Mn–Mn", "distance_Å": 7.34, "neighbours": 12, "spins": "opposed", "J_meV": -0.08}, {"pair": "Mn–Mn", "distance_Å": 7.72, "neighbours": 6, "spins": "parallel", "J_meV": -0.22}]}, "measured": ["Measured: Curie-Weiss temperature -2 K (fit 70-180 K).", "Measured: Curie-Weiss temperature -2 K."], "structure": {"cell": {"a": 3.861, "c": 6.243}, "sites": [["Mn", "1a", 0, 0, 0], ["Br", "2d", "1/3", "2/3", 0.243]], "relaxed_in": "r²SCAN+U+rVV10 (U = 1.7 eV on Mn)", "starting_structure": "a calculated one from the Materials Project"}, "ground_state": {"method": "r²SCAN+U+rVV10", "program": "dft", "energy_above_hull_meV_per_atom": 0, "magnetic_order": "antiferromagnetic"}, "notes_on_the_results": {"notes": ["They are fitted to E = −Σ J e·e over pairs of unit vectors, so a positive J favours parallel spins. There are 5 couplings, out to 7.7 Å, which take in those of longer bonds. Of the couplings, 2 are too small to tell from none, and taken as none. The fit misses the energies by 0.12 meV per spin, where those energies span 3.1 meV per spin. So large a misfit could hide weak couplings that matter, so the results are rough.", "All of one atom's couplings add up to: Mn +3.28 meV. In such a sum each counts as positive where it favours this order. In the model, parallel spins lie 0.93 meV per spin above this order, with the structure held.", "Cooled in UppASD, the model ends in a spiral or canted state, 0.01 meV per spin below this order. That gain is 0.7% of the cooled state's energy. In that state the Mn–Mn pairs at 3.86 Å that are parallel in this order have a mean cosine of +0.91, and the Mn–Mn pairs at 7.72 Å that are parallel in this order have a mean cosine of +0.68. The gain is under twice what the fit misses its own energies by, so it doesn't show which state is really lower.", "In a classical Monte Carlo (UppASD) the cooled state orders at 5.7 K, against 13 K in mean field. Since that state isn't the collinear order that was calculated, only the mean-field figure, which is nearly the same for both, is given as a value. In one direction the order has next to no stiffness, so the Monte Carlo's figure depends much on the shape of the sample that was simulated, and isn't given as a value."]}, "run_times": {"this_property": ["r²SCAN+U+rVV10 single point, 16 runs (spin-polarised): from 6 s (6 atoms, 54 k-points) to 13 s (12 atoms, 36 k-points) on 4 vCPUs (AMD EPYC), summing to 2.6 min.", "UppASD, classical Heisenberg Monte Carlo temperature scan with the model's ground state (2 spins and 24 couplings per cell, supercells of some thousands of spins): 92 s on 16 vCPUs (AMD EPYC).", "Together these used 35 vCPU-minutes."]}}